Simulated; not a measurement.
{"formula": "Co2Ga2Sn", "space_group": "P-3m1", "property": "optical response and colour of a metal", "method": {"name": "r²SCAN", "program": "dft", "known_error": "In our tests on 21 metals, its reflectance near 633 nm missed the measured one by 4 percentage points in the median, but by 19 to 28 in copper, TiN and AuAl₂, and in an earlier test by 38 in VN."}, "notes": ["The spectrum is that of independent particles, without local fields or spin–orbit coupling. The free electrons' damping isn't calculated, but taken as 0.1 eV. The transitions between bands are smeared by 0.1 eV, and their lifetimes, which would smooth peaks and dips, are left out.", "A reflectance is a flat surface's at normal incidence, and the colour is that of its mirror reflection in daylight. They and ε are means over polarisations. The film is free-standing and has that mean ε, and the sunlight is AM1.5G. The sphere is far smaller than the wavelength, and a value for a range is a mean over photon energy. The dip is the lowest clear local minimum from 390 to 750 nm, and its place is only rough.", "These are the figures of the magnetic order that is given, and can change much with that order. The plasma energy and colour can be far off if the moments are false. Its magnetic order, with its orbitals, has less symmetry than the structure, and so adds to any difference between polarisations. Domains, or warmth, would average that part out.", "The lowest plasmon is taken as the first energy at which ε₁ rises through zero with an ε₂ under 2, or under 5 if that zero is sharp. The strongest peak of energy loss can lie far higher. Over 8 eV ε₁ often grazes zero, so the plasmon can be many eV wide, and another zero could have counted. Its energy hasn't been tested against measurement.", "The remaining notes are on the crystal's structure and ground state.", "r²SCAN puts the magnetic metals Cr, Fe and Co too low in energy beside many of their compounds, so one that has been made can seem unstable, most of all where that element is among its competing phases. r²SCAN puts grey tin, the reference for Sn, about 0.1 eV per atom too far below white tin, the metal (against the real difference in Mehl et al., arXiv:2010.07168). So a metal's formation energy can be about 0.1 eV too high for each Sn atom, as our fit to measured intermetallics also finds, with a wide scatter. That changes its energy above the hull only where elemental Sn is a competing phase.", "r²SCAN can give a metal moments that are too large, or that the real one lacks, and can choose the wrong order."], "caution": "The crystal's structure or ground state is in some doubt; see the notes after the results.", "values": {"unscreened_plasma_energy_of_free_electrons_eV": 3.37, "polarisation_of_plasmon_and_onset": "across c", "lowest_plasmon_eV": 15.97, "interband_onset_eV": null, "reflectance_percent": {"450 nm": 40, "550 nm": 42, "633 nm": 44, "650 nm": 44}, "permittivity_at_633_nm": {"ε1": 4.5, "ε2": 14}, "dip_in_reflectance": {"wavelength_nm": 410, "reflectance_percent": 39}, "interband_ε2": {"0.5 eV": 63, "0.75 eV": 33, "1 eV": 22, "1.25 eV": 21, "1.5 eV": 16, "2 eV": 14, "3 eV": 12, "5 eV": 15}, "colour_CIELAB": {"L*": 71, "a*": 0, "b*": 2, "C*": 2}, "sunlight_absorbed_by_an_opaque_piece_percent": 50, "daylight_through_a_10_nm_film_percent": 32, "width_of_hyperbolic_range_eV": null, "absorption_of_a_small_sphere_in_water_um2_per_um3": {"400 to 700 nm": 14, "700 to 1350 nm": 7.3}, "mean_interband_ε2_from_800_to_2500_nm": 28}, "structure": {"cell": {"a": 4.2, "c": 4.875}, "sites": [["Co", "2d", "1/3", "2/3", 0.143], ["Ga", "2d", "1/3", "2/3", 0.6332], ["Sn", "1a", 0, 0, 0]], "relaxed_in": "r²SCAN", "starting_structure": "a guess, made by putting other elements into a known structure and scaling its cell"}, "ground_state": {"method": "r²SCAN", "program": "dft", "energy_above_hull_meV_per_atom": 126, "magnetic_order": "antiferromagnetic"}, "notes_on_the_results": {"notes": ["The free electrons' plasma energy is 3.37 eV (3.4 across c and 3.3 along c). The plasmon is given for light polarised across c, where the crystal conducts best. That polarisation's ε₁ first rises through zero at 1.56 eV, but with an ε₂ of 16 that is too damped to count as a plasmon. The lowest zero that is sharp, or has little loss, is the plasmon at 15.97 eV.", "Up to 8 eV, the mean ε₂ of the transitions between bands has a local peak of 19 at 4.2 eV. For light polarised across c, the ε₂ of the transitions between bands is already over 1 at 0.3 eV, the lowest energy that is looked at, so no onset is given. A clear window, in which it stays under 1 just above the plasmon, is looked for only where the plasmon lies under 5 eV.", "At 633 nm, depending on the polarisation, the reflectance runs from 41 to 48%, a contrast of 8 points by the unrounded values.", "The absorption of a small sphere of it in water has no strong, clear peak between 0.5 and 5 eV, but rises to 36 μm² per μm³ by 5 eV. The sphere's plasmon needs ε₁ near −3.5 and a small ε₂.", "From 0.92 eV to 1.61 eV, ε₁ is negative for one polarisation and positive for another, and that is the widest of several such stretches. But to count as hyperbolic it has to be larger in size than ε₂ in both, and no such range is 0.05 eV wide. Within that stretch it comes nearest at 1.43 eV, where ε is −2.0 + 18i across c and 2.5 + 16i along c.", "The order of its spins splits polarisations that the structure makes alike, so its contrast between polarisations and any hyperbolic range may owe something to that order, and aren't given as values.", "The remaining notes are on the crystal's structure and ground state.", "In its magnetic order, a distortion strains the crystal by up to 0.4% and shifts atoms by up to 0.01 Å, which is averaged out in the structure that is given."]}, "run_times": {"this_property": ["r²SCAN single point with independent-particle optics (10 atoms, 576 k-points, 66 empty bands, spin-polarised): 45 min on 16 vCPUs (AMD EPYC)."]}}